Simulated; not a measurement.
{"property": "migration barrier of a dopant or an impurity", "host": "HfO2", "host_structure": "monoclinic", "guest": "Co", "defect": "interstitial Co", "charge": 0, "unpaired_electrons": 1, "choice_of_charge": "A rough first look in r²SCAN tried the charges +3, +2, +1 and 0. This one was taken as the lowest of those over part of the gap. It needn't be the stable one at a given Fermi level.", "definition": "The highest point of the lowest path that was found on which the guest can travel without end in at least one direction, counted from the defect's lowest form (a form is a relaxed local minimum), at a fixed charge and spin. As for diffusion in equilibrium, the path needn't pass through that form, though a guest that starts there has to get out of it first. The guest may take a host atom's site while that atom stays beside it (within 3.3 Å for the lowest form, unless the path has a lower one, and about 4.7 Å on the way, or 0.3 Å more in the larger cell). It leaves out the energy to form the defect, and any trapping at others.", "method": "Plane-wave PAW DFT in our DFT code, on the host's r²SCAN lattice, with the supercell fixed and all atoms free. Forms were relaxed from many starts and joined by climbing-image elastic bands, in r²SCAN at 420 eV, in 96 sites with one mean-value k-point. The search then went on from its low forms and hops in 240 sites with the Γ point. In all it took 123 relaxations and 67 bands in r²SCAN. r²SCAN's barrier is from single points on the deciding structures, at 520 eV with one mean-value k-point. HSE06's adds to each of those the change from r²SCAN to HSE06 in the 96-site cell, where both relaxed the forms and the bands. HSE06 had no search of its own. The number of unpaired electrons was held, and a path on which it changes could be lower. There is no zero-point, thermal, spin–orbit or added dispersion term.", "known_errors": "Against measured barriers of interstitials, r²SCAN missed 13 in covalent semiconductors, mostly silicon, by 0.11 eV on average (at worst 0.75 too low); 5 of H, Li and He in TiO₂, SnO₂ and In₂O₃ by 0.42 eV on average (at worst 1.15 too low); and 10 loosely measured ones, most in nitrides, by 0.43 eV on average (at worst 1.15 too low). HSE06 did about as well. None was of a halogen or in HfO₂, ZrO₂ or Al₂O₃, and a measured barrier can include trapping or be along a harder direction. The search can miss a lower form or path. A second one, with other random starts and twice the effort, moved 3 of 97 barriers by over 0.1 eV. VASP, on the same structures, came within 0.02 eV of 18 r²SCAN barriers of closed-shell defects in hosts with a gap, on average, and 0.11 at worst.", "migration_barrier_eV": {"r2SCAN": 2.13, "HSE06": 2.19}, "r2SCAN_barrier_is_for_travel": "within the (1 0 0) plane", "directions": {"about": "These are r²SCAN's as relaxed, and those by extent count from form A. Directions and planes are in the conventional cell, and stand for their equivalents, which together may span more dimensions than one path does. All but the lowest had a lighter search, and so are upper bounds.", "r2SCAN_barriers_by_extent_of_travel_eV": {"within the (1 0 0) plane": 2.13, "in all three dimensions": 2.95}}, "path": {"about": "Structures and energies here are r²SCAN's as relaxed, before the final single points, and energies count from form A. A letter stands for all of a form's copies by symmetry, and a hop may be taken either way. Up to five of the lowest forms are listed, with those on the path. Other atoms than those named may lie well off their sites.", "forms": {"A": {"r2SCAN_energy_eV": 0.0, "is": "Co between the sites. Nearest to the guest are 4 O at 1.91 to 2.15 Å."}, "B": {"r2SCAN_energy_eV": 0.05, "is": "Co between the sites. Nearest to the guest are 5 O at 1.97 to 2.27 Å and 2 Hf at 2.44 to 2.46 Å."}, "C": {"r2SCAN_energy_eV": 2.0, "is": "Co between the sites. Nearest to the guest are 2 O at 1.86 to 1.87 Å and 1 O at 2.14 Å."}, "D": {"r2SCAN_energy_eV": 2.21, "is": "Co between the sites. Nearest to the guest are 4 O at 2.00 to 2.07 Å, 1 O at 2.28 Å and 1 Hf at 2.39 Å."}, "E": {"r2SCAN_energy_eV": 2.5, "is": "Co between the sites, with a displaced Hf atom 2.4 Å from it. Nearest to the guest are 4 O at 1.90 to 2.18 Å and 1 Hf at 2.36 Å."}}, "hops": [{"hop": 1, "between": ["A", "A"], "largest_moves": "Co by 3.2 Å", "r2SCAN_energies_along_it_eV": [0.0, 0.15, 0.13, 0.14, 1.17, 2.13, 1.6, 0.51, 0.0], "is_the_highest": true, "its_moments_or_occupations_change_on_the_way": true}], "a_sequence_of_hops_that_repeats": [1], "at_the_highest_saddle": "Nearest to the guest are 4 O at 1.83 to 2.09 Å and 1 Hf at 2.27 Å."}, "r2SCAN_as_relaxed_by_sites_in_the_supercell_eV": {"96": 2.16, "240": 2.13, "96, for the larger cell's form and saddle": 2.16}, "structures": {"about": "The cells are the host's r²SCAN ones. The atoms are those within 4.5 Å of the guest, in Å from it, as r²SCAN relaxed them. The saddle needn't lie beside the lowest form.", "space_group": "P2_1/c (14)", "conventional_cell_ang": [[5.114, 0.0, 0.0], [0.0, 5.182, 0.0], [-0.871, 0.0, 5.223]], "supercell_ang": [[-3.373, 10.363, -10.446], [3.373, 10.363, 10.446], [14.471, 0.0, 5.223]], "lowest_form": ["Co 0.00 0.00 0.00", "O -0.86 1.37 1.02", "O 1.49 -0.86 -0.95", "O -1.39 -1.46 0.08", "O 1.02 -0.94 1.64", "Hf 0.44 -2.53 0.27", "Hf 0.93 0.67 -2.39", "Hf -2.56 0.19 0.74", "Hf 2.63 0.23 0.67", "O -0.85 -0.42 -2.56", "Hf 0.49 2.73 0.19", "O -0.24 2.23 -1.73", "O 2.19 1.73 -0.80", "Hf -0.01 0.64 2.91", "O 1.57 1.74 1.91", "O -1.75 -0.43 2.62", "Hf -2.03 -1.98 -1.92", "O -0.30 -3.06 -1.64", "O -3.11 1.66 -0.72", "O -3.61 -0.85 -0.94", "O 3.81 -1.32 -0.03", "O -1.27 3.86 -0.04", "Hf 3.10 -1.96 -1.92", "O 2.03 -3.55 -0.73", "O 1.97 -0.92 -3.56", "O -0.72 -4.00 0.97", "O 1.58 -3.46 1.90", "Hf -2.01 3.23 -1.92", "O 3.37 -0.45 2.58", "O -1.18 2.14 3.60", "O -3.57 1.74 1.91", "O 0.64 -0.84 4.28", "Hf 2.22 -1.97 3.30", "O 0.15 1.26 -4.27"], "highest_saddle": ["Co 0.00 0.00 0.00", "O 1.74 -0.54 0.09", "O -1.10 -0.69 -1.47", "O -1.53 0.35 1.23", "O -0.52 1.98 -0.42", "Hf 0.28 1.50 1.68", "Hf 0.74 -1.87 -1.28", "Hf -2.30 0.93 -0.74", "O 0.97 -0.12 2.86", "O 1.83 -0.17 -2.44", "O 1.83 2.42 0.54", "Hf 2.99 0.87 -0.74", "O -0.86 -2.33 2.13", "O -0.43 -3.31 -0.50", "Hf 2.55 -1.32 1.88", "Hf -2.61 -1.28 1.88", "O 1.88 -2.90 0.50", "Hf 0.71 3.45 -1.14", "O -3.78 -0.24 0.24", "O -0.92 2.98 2.21", "O 2.29 2.35 -2.12", "O 3.71 0.27 1.22", "O -0.01 -2.38 -3.15", "Hf -1.76 -1.27 -3.36", "O -0.57 0.24 -4.05", "O -3.37 -0.14 -2.38", "O -3.28 2.47 0.47", "O -0.02 2.82 -3.05", "Hf 0.29 -3.88 1.45", "Hf 1.17 1.31 -3.78", "O -1.86 -0.63 3.78", "O 1.46 2.44 3.19", "O -3.24 -2.74 0.46", "O -2.84 2.38 -2.15", "O 2.37 -2.87 -2.19", "Hf -0.13 -1.70 4.05", "O 1.43 -2.81 3.09", "O 4.17 -0.59 -1.49"]}, "warnings_in_any_run_including_those_set_aside": {"cutoff_below_recommended": "The cutoff of 420 eV is below the recommended 500 eV.", "changed_orbitals": "An atom's p, d or f electrons moved to other orbitals or atoms between two SCF runs.", "lost_moment": "An atom or the cell lost its initial magnetic moment.", "changed_spin": "The magnetic moment of an atom or the cell changed by 0.4 Bohr magnetons between two SCF runs.", "neb_electronic_states": "The barrier may be based on energies from two different electronic states.", "neb_end_point": "The first end point is at least 0.182 eV higher than another geometry on the same side of the energy maximum, so the barrier from this end point is underestimated."}, "run_times": ["a first look at one charge, with several r²SCAN relaxations side by side, in our DFT code (97 atoms): 1,146 s on 16 vCPUs (AMD EPYC).", "a stretch of the search, which is many r²SCAN relaxations and elastic bands, in our DFT code, 8 runs (97 to 241 atoms): 1,262 to 7,817 s each on 16 vCPUs (AMD EPYC).", "r²SCAN single point, in our DFT code, 2 runs (97 atoms): 38 to 41 s each on 16 vCPUs (AMD EPYC).", "a stretch of the search, which is many r²SCAN relaxations and elastic bands, in our DFT code, 2 runs (241 atoms): 2,695 to 6,595 s each on 32 vCPUs (AMD EPYC).", "r²SCAN single point, at the higher cutoff and on the finer mesh, in our DFT code, 3 runs (241 atoms): 338 to 367 s each on 16 vCPUs (AMD EPYC).", "relaxations in r²SCAN and then in HSE06, in our DFT code, 2 runs (97 atoms): 524 to 575 s each on 16 vCPUs (AMD EPYC).", "elastic bands in r²SCAN and then in HSE06, with their ends' relaxations, in our DFT code (97 atoms): 2,684 s on 16 vCPUs (AMD EPYC).", "elastic bands in r²SCAN and then in HSE06, with their ends' relaxations, in our DFT code (97 atoms): 3,310 s on 32 vCPUs (AMD EPYC).", "HSE06 single point, in our DFT code (97 atoms): 411 s on 16 vCPUs (AMD EPYC)."]}